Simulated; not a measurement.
{"formula": "Ba6Au5", "space_group": "Immm", "property": "orbital make-up of the electronic states", "method": {"name": "r²SCAN, with Löwdin's projections of the states", "program": "our DFT code", "known_error": "In our tests on 61 crystals, our DFT code and VASP agreed within 0.05 eV on a centre and 1 point on a share nine times in ten, but another choice of orbitals often changes a share by 10 to 60% of itself, and typically moves a centre by 0.1 eV, or by 0.3 for an early metal's d and 0.7 for a metal's p."}, "notes": ["Our DFT code projects the states on free atoms' orbitals, made orthogonal by Löwdin's method, and our own script averages over energy, so counts and shares are approximate.", "A shell's centre is the mean energy of the middle 80% of its filled states, over all its element's atoms, and its marks are the means around their 10% and 90% points. Its count includes its share of the bonds, so a formally empty shell has one too.", "Energies are from the Fermi level, and states are counted down to −12 eV, or −17 for Ba 5p. A shell may have gaps between its marks, so its centre is a mean and needn't be a level. Weight in a distant band can pull a mark far out, and the centre too.", "Densities of states are of both spins, and are converged to about 5%, except beside narrow peaks and in dips. Those at the Fermi level are averaged over about 0.1 eV, so beside a steep edge they take in its tail.", "The rest of the states lies in shells that aren't named, such as most elements' outer s, or in no orbital, as between the atoms. Most metals' empty p shells aren't projected on, so their neighbours' counts and shares take in part of that weight.", "The empty d shell of Ba is projected on for the shares, and not for the counts.", "The d shell of Ba is wide enough to take in part of the neighbours' states, so its weight at the Fermi level can be too high.", "These states are calculated without spin–orbit coupling, which would split Au 5d and Ba 5p."], "structure": {"cell": {"a": 5.641, "b": 7.975, "c": 16.92}, "sites": [["Ba", "4g", 0, 0.2426, 0], ["Ba", "8l", 0, 0.2535, 0.3305], ["Au", "2b", 0, 0.5, 0.5], ["Au", "4i", 0, 0, 0.167], ["Au", "4j", 0.5, 0, 0.3378]], "relaxed_in": "r²SCAN", "starting_structure": "a calculated one from the Alexandria database"}, "values": {"filled_shells": {"Ba 5p": {"electrons_per_atom": 6.0, "centre_eV": -14.44, "lower_mark_eV": -14.8, "upper_mark_eV": -14.1}, "Au 5d": {"electrons_per_atom": 9.8, "centre_eV": -4.62, "lower_mark_eV": -4.9, "upper_mark_eV": -4.3}}, "states_at_the_fermi_level_per_eV_per_atom": 0.84, "mean_states_per_eV_per_atom_in_ranges_from_the_fermi_level": {"−1.5 to 0 eV": 0.42, "−0.3 to 0 eV": 0.71, "0 to 0.3 eV": 0.98, "0 to 1.5 eV": 0.98}, "shares_at_the_fermi_level_percent": {"Ba 5d": 66, "Au 5d": 3, "the rest": 31}, "states_at_the_fermi_level_per_eV_per_atom_of_its_element": {"Ba 5d": 1.02, "Au 5d": 0.051}}, "ground_state": {"method": "r²SCAN", "program": "our DFT code", "energy_above_hull_meV_per_atom": 21, "magnetic_order": "none"}, "notes_on_the_results": {"notes": ["Within 1.5 eV of the Fermi level the density of states, per eV and atom and averaged over about 0.1 eV, is highest (1.45) at +1.25 eV. Within 1.5 eV of the Fermi level it is lowest (0.014) at the lower end of that range."]}, "run_times": {"this_property": ["Our DFT code, r²SCAN single point with density of states, 2 runs (11 atoms, 7×7×7 k-mesh, 12×12×12 k-mesh for the density of states): 79 to 82 s each on 16 vCPUs (AMD EPYC).", "Of these, the runs added for the analysis of the shells (methods run: r²SCAN) used 22 vCPU-minutes.", "Of these, the runs added for the analysis of the Fermi level (methods run: r²SCAN) used 21 vCPU-minutes.", "A calculation may also rest on runs that weren't added for it."]}}